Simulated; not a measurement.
{"formula": "C7H11N3O2S", "space_group": "P-1", "property": "relaxed structure and formation energy", "method": {"name": "r²SCAN+rVV10", "program": "dft", "known_error": "On molecular and organic crystals with hydrogen in our tests, none with a Hubbard U, it put 14 formation energies 0.1 eV per atom below their measured enthalpies, and made volumes 5% too small, on average. Its competing phases and elements may have used any of our builds. Put on one zero, their energies agreed within 0.13 meV per atom in nine of ten, but about one magnetic run in fifty ended in another state."}, "notes": ["The hull is built from a list of measured and predicted phases of these elements, in the same method. Most of those were relaxed by a learned potential and then loosely by DFT, which in a few left the potential's cell as it was.", "The formation energy leaves out zero-point energy, which matters with so much hydrogen, and in our tests those of compounds rich in N–H bonds lay 0.06 to 0.19 eV per atom below their measured enthalpies.", "The cohesive energy is relative to free atoms, and not to free molecules.", "An organic compound can lie far above the hull and still keep, since its bonds change only over high barriers.", "The groups are judged by their atoms' distances, and leave out bonds to metals.", "A label such as C1 counts that element's sites, in the structure's order.", "The formation energy is relative to graphite, H₂ molecules, O₂ molecules, N₂ molecules and orthorhombic S₈.", "Our list of phases has no other structure of this formula, so none was compared.", "In a crystal of molecules, the gap in r²SCAN+rVV10 was typically 35 to 45% narrower than by G₀W₀ in our tests."], "values": {"formation_energy_eV_per_atom": -0.246, "energy_above_hull_meV_per_atom": 194, "cohesive_energy_eV_per_atom": 4.53, "band_gap_eV": 3.42, "gap_is_direct": false, "least_direct_gap_eV": 3.44, "density_g_per_cm3": 1.57, "volume_Å3_per_atom": 8.89, "magnetic_order": "none", "covalent_groups_of_non_metals_per_formula_unit": {"C7H11N3O2S": 1}, "dimensions_of_bonding": 0, "is_polar": false, "nearest_neighbours_Å": {"H–N": 1.01, "C–H": 1.09, "C–O": 1.23, "C–N": 1.32, "C–C": 1.41, "C–S": 1.74}, "neighbours": {"C1": "3 C (1 at 1.41 and 2 at 1.43 Å)", "C2": "1 N at 1.32 Å, 1 C at 1.43 Å (N–C–C 112°) and 1 S at 1.74 Å", "C3": "3 H at 1.09 Å and 1 S at 1.81 Å", "C4": "2 O at 1.23 and 1.35 Å and 1 C at 1.43 Å", "C5": "2 N at 1.34 Å and 1 C at 1.41 Å", "C6": "3 H at 1.09 Å and 1 C at 1.50 Å", "C7": "2 H at 1.09 Å (110° apart), 1 O at 1.45 Å and 1 C at 1.50 Å (O–C–C 107°)", "H1, H3, H4, H5, H6, H8, H10 and H11": "1 C at 1.09 Å", "H2 and H9": "1 N at 1.01 Å, facing 1 O at 2.17 to 2.21 Å (N–H···O 119 to 130°)", "H7": "1 N at 1.02 Å, facing 1 O at 1.94 Å (N–H···O 148°)", "O1": "2 C at 1.35 and 1.45 Å (117° apart)", "O2": "1 C at 1.23 Å", "N1": "2 H at 1.01 and 1.02 Å (120° apart) and 1 C at 1.34 Å", "N2": "1 C at 1.32 Å and 1 N at 1.38 Å (C–N–N 105°)", "N3": "1 H at 1.01 Å, 1 C at 1.34 Å and 1 N at 1.38 Å (C–N–N 113°)", "S": "2 C at 1.74 and 1.81 Å (99° apart)"}, "lowest_mixture_of_other_formulas": [{"formula": "(NH4)2S", "space_group": "Fm-3m", "share_of_atoms": 0.344, "formation_energy_eV_per_atom": -0.377, "structure_is_from": "OQMD"}, {"formula": "C", "share_of_atoms": 0.271}, {"formula": "NH4CH2O2N", "space_group": "Ibam", "share_of_atoms": 0.229, "formation_energy_eV_per_atom": -0.731, "structure_is_from": "the Materials Project"}, {"formula": "(NH4)2SO4", "space_group": "Pna2_1", "share_of_atoms": 0.156, "formation_energy_eV_per_atom": -0.92, "structure_is_from": "the Materials Project"}], "energy_above_that_mixture_meV_per_atom": 194}, "measured": ["Measured at an unlisted temperature: a = 7.001 Å, b = 7.587 Å, c = 10.106 Å, α = 81.04°, β = 72.17° and γ = 65.64° (Li et al., Acta Crystallographica E, 2008; COD 2220216). The relaxed volume is 8.2% smaller. In the measured cell, the relaxed fractional coordinates put every atom but H within 0.19 Å of its measured place, and every H within 0.43 Å. A measured place of H is often rough, above all where it was found with X-rays, which hardly see H and put it too near the atom that it is bonded to.", "Measured: volume 9.69 Å³/atom (273 K, diffraction).", "Measured: volume 9.66 Å³/atom (298 K, diffraction)."], "structure": {"cell": {"a": 6.929, "b": 7.306, "c": 9.777, "alpha": 81.76, "beta": 73.12, "gamma": 64.35}, "sites": [["C", "2i", 0.0505, 0.2396, 0.3837], ["C", "2i", 0.1192, 0.2238, 0.2317], ["C", "2i", 0.1529, 0.2066, 0.9502], ["C", "2i", 0.1587, 0.7407, 0.5235], ["C", "2i", 0.2373, 0.2291, 0.4209], ["C", "2i", 0.3555, 0.6852, 0.1383], ["C", "2i", 0.3807, 0.6993, 0.2834], ["H", "2i", 0.0828, 0.1735, 0.8757], ["H", "2i", 0.1354, 0.285, 0.6305], ["H", "2i", 0.1718, 0.3487, 0.9201], ["H", "2i", 0.2269, 0.8263, 0.1113], ["H", "2i", 0.3122, 0.0817, 0.9526], ["H", "2i", 0.3133, 0.5585, 0.135], ["H", "2i", 0.4075, 0.2538, 0.5473], ["H", "2i", 0.4097, 0.8329, 0.2903], ["H", "2i", 0.4513, 0.8039, 0.7131], ["H", "2i", 0.5089, 0.6631, 0.0572], ["H", "2i", 0.5134, 0.5633, 0.3125], ["O", "2i", 0.1735, 0.7199, 0.3859], ["O", "2i", 0.3122, 0.7414, 0.5625], ["N", "2i", 0.2716, 0.2323, 0.5489], ["N", "2i", 0.3254, 0.2042, 0.1794], ["N", "2i", 0.3945, 0.2066, 0.2976], ["S", "2i", 0.0427, 0.7708, 0.8773]], "relaxed_in": "r²SCAN+rVV10", "before_relaxation": {"source": "a measured one from the Crystallography Open Database", "space_group": "P-1", "cell": {"a": 7.001, "b": 7.587, "c": 10.106, "alpha": 81.04, "beta": 72.17, "gamma": 65.64}, "sites": [["C", "2i", 0.0518, 0.2352, 0.3906], ["C", "2i", 0.1221, 0.2165, 0.2425], ["C", "2i", 0.1528, 0.2014, 0.9684], ["C", "2i", 0.1586, 0.7426, 0.5199], ["C", "2i", 0.2355, 0.2256, 0.4242], ["C", "2i", 0.3516, 0.6726, 0.1486], ["C", "2i", 0.3754, 0.6955, 0.2891], ["H", "2i", 0.0843, 0.2025, 0.8991], ["H", "2i", 0.1578, 0.2515, 0.6223], ["H", "2i", 0.1977, 0.3085, 0.9507], ["H", "2i", 0.2362, 0.7857, 0.126], ["H", "2i", 0.2777, 0.0824, 0.9653], ["H", "2i", 0.3182, 0.5608, 0.1528], ["H", "2i", 0.3881, 0.226, 0.5535], ["H", "2i", 0.4097, 0.8077, 0.2862], ["H", "2i", 0.4768, 0.8111, 0.6987], ["H", "2i", 0.4854, 0.6567, 0.0785], ["H", "2i", 0.4912, 0.5818, 0.3134], ["O", "2i", 0.1738, 0.7189, 0.3876], ["O", "2i", 0.3086, 0.7442, 0.5568], ["N", "2i", 0.2639, 0.2355, 0.5482], ["N", "2i", 0.3282, 0.197, 0.1904], ["N", "2i", 0.3938, 0.201, 0.3056], ["S", "2i", 0.0373, 0.7783, 0.8622]]}}, "notes_on_the_results": {"notes": ["DFT reaches this structure both by itself and after a learned potential has taken the relaxation's first steps. No distortion of lower symmetry was looked for, except any that an order of spins or orbitals brings, so the crystal may be unstable against one.", "Its volume ends 8% smaller than in the measured structure from which it began. The calculation leaves out thermal and zero-point expansion.", "The strongest bonds, judged by their lengths, form separate C₇H₁₁O₂N₃S groups, and the shortest contact between those is H–O at 1.94 Å. Between atoms other than H it is O–N at 2.85 Å.", "No moments survive from a start with parallel spins.", "The band gap is indirect, from a point near k = (−0.24, 0.12, 0.4) to the zone-boundary point k = (0.5, 0, 0). The least direct gap lies at a point near k = (0.39, 0.03, −0.33). Here k is in the reciprocal axes of the conventional cell."]}, "run_times": {"relaxation_and_ground_state": ["The learned potential PET-MAD, first guess at the structure, which DFT may not use (48 atoms): 32 s on 4 vCPUs (AMD EPYC).", "r²SCAN+rVV10 single point, 2 runs (48 atoms, 24 k-points, spin-polarised): 12 s each on 16 vCPUs (AMD EPYC).", "r²SCAN+rVV10 relaxation, 5 runs (48 atoms): from 9 s (24 k-points, 2 steps) to 41 s (24 k-points, 17 steps) on 16 vCPUs (AMD EPYC), summing to 1.8 min.", "r²SCAN+rVV10 single point with band energies, 4 runs (48 atoms, 24 k-points): from 9 s (bands at 15 k-points) to 22 s (bands at 114 k-points) on 16 vCPUs (AMD EPYC), summing to 60 s.", "Together these used 53 vCPU-minutes."]}}